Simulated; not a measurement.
{"property": "core-level binding energies and their shifts (XPS)", "surface": "bare Cu(100)", "species": "HfCp(NMe2)3 ((cyclopentadienyl)tris(dimethylamido)hafnium), adsorbed whole. 3 of its N are each bonded to 1 Cu of the surface.", "structure_from": "r²SCAN+rVV10 in our DFT code relaxed it, after a search with a learned potential. It's the lowest structure found in which the adsorbate stays whole, and its reactions, which may lead lower, weren't searched for. In that functional it lies at -1.67 eV from the clean slab and the free adsorbate.", "slab": "The slab was cut from the bulk crystal, with 4 atomic layers. The lowest 2 are held at the bulk's places. Here its cell has 64 Cu, Hf, 11 C, 23 H and 3 N in all, on 1.01 nm², which makes 0.99 of the added species per nm².", "definition": "A binding energy is the energy that takes one electron out of that atom's core shell, with the other electrons relaxed and the nuclei held, as in the main line of an X-ray photoelectron spectrum (XPS). It counts from the Fermi level. For a shift from a gas, the clean face's work function is added. A shift is this line less the other, so that a positive one is a higher binding energy. Its initial-state part is the change in the depth of the shell's Kohn–Sham level without a hole, and its final-state part is the rest, which is negative where the hole is better screened. Satellites, multiplets and vibrations are left out.", "method": "Plane-wave PAW DFT in VASP 6.6.1, in r²SCAN, RPBE and PBEsol, all on that one structure, with a cutoff of 450 eV, real-space projectors, Gaussian smearing of 0.15 eV, a shifted 4×4 mesh, and the Coulomb kernel cut off across the vacuum. The PAW files are Cu, Hf_sv_GW, C, H and N_GW. Each energy is the difference of two self-consistent total energies, with and without the hole (ΔSCF). The hole is spherical and has no spin, and the rest of the core is frozen. The runs have no spin. The electron goes to the Fermi level. Our own classical correction, for a charge and its mirror image with the calculated dipole, takes out the repulsion of the hole's periodic images. Charges are Bader's, from critic2, and count the hole's own. They're only a rough guide to a shift, since a hole makes its atom's basin swell, and the border between two atoms of one element moves easily. So a species' gain of Bader electrons overstates what the hole draws from the slab, most of all where its atom is bonded to the surface. A bond here is a distance within about 0.4 Å of the sum of two covalent radii.", "scale": "The calculation gives only differences, so each functional is made to match one measured line of each element, which no shift depends on: Hf 4f7/2 at 14.2 eV from the Fermi level in hafnium (as given by the X-Ray Data Booklet); N 1s at 405.52 eV in NH3 gas (as given by Jana and Herbert, 2023); C 1s at 290.84 eV in CH4 gas (as given by Wang and Chong, 2025); Cu 2p3/2 at 932.7 eV from the Fermi level in copper (as given by the X-Ray Data Booklet).", "known_errors": "Our lab check was on faces of metals, clean and with atoms or small molecules. r²SCAN missed 19 measured shifts of the substrate's own top atoms by 0.07 eV on average, or 20% of their mean size (RPBE by 0.06 eV and PBEsol by 0.06 eV), and by 0.1 at most, and had the right sign in 15 of the 15 of 0.2 eV or more. It missed 34 binding energies by 0.20 eV on average, or 0.05% (RPBE by 0.26 eV and PBEsol by 0.27 eV), and by 0.7 at most. In a change of those from one species or surface to another it missed by 0.29 eV, or 23% of the changes' mean size. That met our own marks. It had no case like this one, with such a species on this sort of substrate, so these values' errors may be larger. A transition metal's own line in a compound is less sure: r²SCAN missed 6 measured shifts of Ti, Cr, Fe and Co between gases by 0.45 eV on average, or 18% (HSE06 by 0.30 eV). The scale of Hf is set in a metallic crystal, and carries over to other materials less well. On such scales r²SCAN's binding energies of gases were off from measurements by -0.1 to +0.1 eV for Sn, -1.2 to -0.3 eV for Ti, -1.1 to -0.3 eV for Cr, +0.3 to +0.4 eV for Fe and +0.2 to +0.9 eV for Co (at most 0.3%), and no other element was tested. A distance between such a line and another element's has that error too, and shifts between like compounds should be surer. On the molecules by which we chose the PAW files, r²SCAN's shifts differed on average from those of all-electron PySCF, whose whole core relaxes, by 0.04 eV for Hf (2%; 3 molecules; 0.25 eV in the final-state part alone), 0.04 eV for N (1%; 8 molecules; 0.02 eV in the final-state part alone), 0.05 eV for C (1%; 10 molecules; 0.03 eV in the final-state part alone) and 0.09 eV for Cu (16%; 3 molecules; 0.10 eV in the final-state part alone). In tests on Al, Cu or Ru, a line moved by 0.02 eV on average and 0.07 at most with the holes twice as far apart, at the same coverage (6 holes, in PBEsol); by 0.01 eV on average and 0.02 at most with a finer k-mesh (6 holes, in PBEsol); by 0.04 eV on average and 0.14 at most with a cutoff of 600 eV and exact projectors (6 holes, in r²SCAN). At the top of a tall species the holes' distance moved one by 0.11 eV. No thicker slab of a metal was tested. No shift of a surface species from a free molecule was checked against measurements, and such a one also has the error of the face's vacuum level. The lines are for this coverage, and include the field of the species in the other cells. In three PBEsol tests outside metals, a quarter of the coverage moved a line by 0.14 to 0.37 eV, or 14 to 27% of the species' change to the vacuum level. A line also depends on its structure: bonds 0.02 Å shorter moved one molecule's Hf 4f by 0.22 eV.", "substrate": {"about": "Its own lines are of a hole in a supercell of 64 atoms of the bulk crystal, at the slab's calculated lattice. The scales' crystals have lattices of their own, so even a pure metal's line can differ a little from the one that sets its scale.", "binding_energy_eV": {"Cu 2p3/2": {"r²SCAN": 932.8, "RPBE": 932.81, "PBEsol": 932.81}}, "clean_face's_work_function_eV": {"r²SCAN": 4.59, "RPBE": 4.37, "PBEsol": 4.68}, "work_function_with_the_species_in_r²SCAN_eV": 2.91}, "lines": [{"line": "Hf 4f7/2", "atom": "Hf1", "which_is": "Hf in HfCp(NMe2)3, bonded to 3 N and 5 C", "atoms_like_it_with_itself": 1, "bond_lengths_ang": {"N": [2.09, 2.16, 2.16], "C": [2.57, 2.57, 2.58, 2.59, 2.59]}, "height_over_the_clean_face's_outermost_heavy_atom_ang": 2.9, "binding_energy_eV": {"r²SCAN": 16.38, "RPBE": 16.21, "PBEsol": 16.07}, "shifts": [{"from": "free HfCp(NMe2)3's Hf bonded to 3 N and 5 C", "eV": {"r²SCAN": 0.52, "RPBE": 0.35, "PBEsol": 0.58}, "initial-state_part_in_r²SCAN_eV": 2.77, "final-state_part_in_r²SCAN_eV": -2.25}], "in_r²SCAN": {"bader_charge_without_and_with_the_hole_e": [2.23, 1.97], "species'_gain_of_bader_electrons_with_the_hole": 0.97, "correction_for_the_hole's_images_already_included_eV": -0.01}}, {"line": "N 1s", "atom": "N2", "which_is": "N in HfCp(NMe2)3, bonded to 2 C and Hf, and to Cu of the surface", "atoms_like_it_with_itself": 3, "bond_lengths_ang": {"C": [1.46, 1.47], "Hf": [2.16], "surface Cu": [2.14]}, "height_over_the_clean_face's_outermost_heavy_atom_ang": 2.4, "binding_energy_eV": {"r²SCAN": 398.78, "RPBE": 398.78, "PBEsol": 398.88}, "shifts": [{"from": "free HfCp(NMe2)3's N bonded to 2 C and Hf (the mean of 3 such atoms, at 402.88 eV in r²SCAN, which lie from 402.71 to 402.98)", "eV": {"r²SCAN": 0.49, "RPBE": 0.33, "PBEsol": 0.48}, "initial-state_part_in_r²SCAN_eV": 2.62, "final-state_part_in_r²SCAN_eV": -2.13}], "in_r²SCAN": {"bader_charge_without_and_with_the_hole_e": [-1.25, -1.2], "species'_gain_of_bader_electrons_with_the_hole": 0.6, "range_of_the_like_atoms'_initial-state_shifts_from_this_one_eV": [0.0, 0.07], "correction_for_the_hole's_images_already_included_eV": -0.02}}, {"line": "C 1s", "atom": "C3", "which_is": "C in HfCp(NMe2)3, bonded to 3 H and N", "atoms_like_it_with_itself": 6, "bond_lengths_ang": {"H": [1.09, 1.1, 1.1], "N": [1.46]}, "height_over_the_clean_face's_outermost_heavy_atom_ang": 2.7, "binding_energy_eV": {"r²SCAN": 285.8, "RPBE": 285.73, "PBEsol": 285.65}, "shifts": [{"from": "free HfCp(NMe2)3's C bonded to 3 H and N", "eV": {"r²SCAN": -0.36, "RPBE": -0.56, "PBEsol": -0.4}, "initial-state_part_in_r²SCAN_eV": 1.89, "final-state_part_in_r²SCAN_eV": -2.25}], "in_r²SCAN": {"bader_charge_without_and_with_the_hole_e": [0.28, -0.8], "species'_gain_of_bader_electrons_with_the_hole": 0.56, "range_of_the_like_atoms'_initial-state_shifts_from_this_one_eV": [-0.07, 0.05], "correction_for_the_hole's_images_already_included_eV": -0.02}}, {"line": "C 1s", "atom": "C4", "which_is": "C in HfCp(NMe2)3, bonded to H, 2 C and Hf", "atoms_like_it_with_itself": 5, "bond_lengths_ang": {"H": [1.08], "C": [1.41, 1.42], "Hf": [2.57]}, "height_over_the_clean_face's_outermost_heavy_atom_ang": 5.2, "doubt": "With a hole in every cell the work function is under 2 eV, so the species probably draws too many electrons. In one such test, putting the holes twice as far apart cut those by 30%, and the line by 0.11 eV. The hole draws much of an electron from the slab, although it lies over 4 Å above the surface. That state may be weak in a spectrum, whose main line would then lie higher.", "binding_energy_eV": {"r²SCAN": 285.5, "RPBE": 285.4, "PBEsol": 285.45}, "shifts": [{"from": "free HfCp(NMe2)3's C bonded to H, 2 C and Hf", "eV": {"r²SCAN": 0.15, "RPBE": -0.06, "PBEsol": 0.15}, "initial-state_part_in_r²SCAN_eV": 1.79, "final-state_part_in_r²SCAN_eV": -1.64}], "in_r²SCAN": {"bader_charge_without_and_with_the_hole_e": [-0.16, -1.3], "species'_gain_of_bader_electrons_with_the_hole": 0.82, "range_of_the_like_atoms'_initial-state_shifts_from_this_one_eV": [-0.06, 0.04], "correction_for_the_hole's_images_already_included_eV": -0.06}}, {"line": "Cu 2p3/2", "atom": "Cu5", "which_is": "surface Cu bonded to 9 Cu, and to N of the species", "atoms_like_it_with_itself": 2, "bond_lengths_ang": {"Cu": "2.49 to 3.23", "species N": [2.14]}, "height_over_the_clean_face's_outermost_heavy_atom_ang": 0.3, "binding_energy_eV": {"r²SCAN": 932.5, "RPBE": 932.51, "PBEsol": 932.51}, "shifts": [{"from": "the substrate's own line", "eV": {"r²SCAN": -0.3, "RPBE": -0.3, "PBEsol": -0.3}, "initial-state_part_in_r²SCAN_eV": -0.33, "final-state_part_in_r²SCAN_eV": 0.03}], "in_r²SCAN": {"bader_charge_without_and_with_the_hole_e": [0.12, 0.6], "correction_for_the_hole's_images_already_included_eV": 0.0}}, {"line": "Cu 2p3/2", "atom": "Cu6", "which_is": "surface Cu bonded to 8 Cu, and to N of the species", "atoms_like_it_with_itself": 1, "bond_lengths_ang": {"Cu": "2.51 to 2.70", "species N": [2.28]}, "height_over_the_clean_face's_outermost_heavy_atom_ang": 0.3, "binding_energy_eV": {"r²SCAN": 932.58, "RPBE": 932.58, "PBEsol": 932.57}, "shifts": [{"from": "the substrate's own line", "eV": {"r²SCAN": -0.23, "RPBE": -0.23, "PBEsol": -0.24}, "initial-state_part_in_r²SCAN_eV": -0.33, "final-state_part_in_r²SCAN_eV": 0.1}], "in_r²SCAN": {"bader_charge_without_and_with_the_hole_e": [0.03, 0.5], "correction_for_the_hole's_images_already_included_eV": 0.0}}], "agreement_of_the_functionals": {"shifts_whose_sign_they_agree_on": 5, "shifts_whose_sign_they_disagree_on": 0, "other_shifts_within_0.1_eV_of_zero_in_one_or_more": 1, "their_mean_span": "0.14 eV, or 40% of the shifts' mean size"}, "clean_face's_top_atoms'_binding_energies_in_r²SCAN_eV": ["Cu bonded to 8 Cu, 0.0 Å deep: 932.43", "Cu bonded to 12 Cu, 1.7 Å deep: 932.76"], "structure": {"about": "In Å, with z along the outward normal. The atoms with lines are numbered, and the rest of the species and the slab's nearest atoms follow.", "cell_ang": [[10.07, 0.0, 0.0], [0.0, 10.07, 0.0], [0.0, 0.0, 21.0]], "atoms": ["Hf1 0.00 0.00 0.00", "N2 -1.98 0.69 -0.53", "C3 -0.21 -3.06 -0.19", "C4 1.09 0.10 2.32", "Cu5 0.73 -1.56 -2.62", "Cu6 0.98 0.98 -2.63", "C 0.08 1.09 2.32", "C -1.17 0.44 2.27", "C -0.94 -0.95 2.21", "C 0.45 -1.16 2.27", "H 2.15 0.26 2.38", "H 0.23 2.16 2.38", "H -2.13 0.92 2.29", "H -1.70 -1.72 2.16", "H 0.95 -2.11 2.29", "C 1.18 2.86 -0.15", "N 1.44 1.46 -0.44", "C 2.84 1.20 -0.14", "H 1.46 3.11 0.88", "H 1.80 3.51 -0.81", "H 0.14 3.13 -0.31", "H 3.11 0.16 -0.28", "H 3.49 1.79 -0.82", "H 3.09 1.51 0.88", "C -3.06 -0.23 -0.19", "C -2.43 2.04 -0.19", "H -2.79 -1.27 -0.43", "H -3.34 -0.17 0.87", "H -3.96 -0.01 -0.79", "H -2.60 2.18 0.89", "H -1.73 2.80 -0.54", "H -3.38 2.26 -0.70", "N 0.71 -1.97 -0.53", "C 2.07 -2.42 -0.19", "H 0.00 -3.95 -0.80", "H -0.13 -3.34 0.87", "H -1.25 -2.78 -0.41", "H 2.21 -2.57 0.89", "H 2.82 -1.72 -0.55", "H 2.27 -3.38 -0.69", "Cu -1.56 0.72 -2.62", "Cu 3.47 0.86 -2.97", "Cu 5.92 0.85 -2.98", "Cu 0.87 3.46 -2.97", "Cu 0.86 -4.16 -2.97", "Cu 3.38 -1.64 -2.95", "Cu -1.64 3.37 -2.95", "Cu -1.73 -1.74 -2.93", "Cu -0.38 -0.38 -4.53", "Cu 2.12 2.11 -4.63", "Cu -0.38 2.05 -4.57", "Cu 2.06 -0.38 -4.57", "Cu 5.90 3.38 -2.94", "Cu 3.39 -4.18 -2.94", "Cu -0.39 -2.88 -4.64", "Cu 3.40 3.39 -2.96", "Cu 5.86 -1.67 -2.96", "Cu -1.66 5.85 -2.96", "Cu 2.09 -2.87 -4.62"]}, "run_times": ["the ground state of a slab in VASP, in PBEsol and then RPBE and then r²SCAN (102 atoms): 2,992 s on 16 vCPUs (Intel Xeon).", "a core hole of a slab in VASP, in PBEsol and then RPBE and then r²SCAN, 6 runs (102 atoms): 1,846 to 5,397 s each on 16 vCPUs (AMD EPYC, Intel Xeon)."]}